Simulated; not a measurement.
{"material": "amorphous Sb₁₉Si₁₈Te₆₃", "nominal_atomic_percent": {"Sb": 19.0, "Si": 18.0, "Te": 63.0}, "how_its_cells_were_made": "A learned potential (a NEP) cooled 6 melts of about 100 atoms (starting temperature 1200 K) at 0.7 K/ps, under 0.3 GPa, and another, PET-MAD, annealed them. VASP, in r²SCAN+rVV10 without spin, then relaxed each glass's atoms and volume at 0 K. The melts were cooled under a load, which was chosen to bring six trial glasses near their measured densities. So fast a quench leaves more disorder than a real glass has, and the composition may really crystallise or unmix.", "cell": "Number 4 of 6. One cell's values scatter about the glass's.", "atoms_in_the_cell": {"Sb": 20, "Si": 18, "Te": 64}, "structure": {"method": "A learned potential's quench, last relaxed in r²SCAN+rVV10 by our DFT code.", "cubic_cell_side_angstrom": 15.409, "positions_angstrom": {"Sb": [[12.28, 14.34, 4.79], [13.13, 0.25, 11.8], [12.45, 6.85, 3.58], [8.54, 5.03, 11.85], [13.79, 8.91, 7.98], [15.13, 5.54, 4.13], [3.62, 1.52, 7.92], [14.05, 13.55, 0.72], [3.78, 7.72, 5.23], [9.02, 12.55, 6.84], [5.32, 6.72, 10.6], [5.97, 3.88, 11.12], [10.66, 2.23, 6.89], [11.0, 3.55, 4.34], [8.0, 1.16, 2.83], [13.94, 6.62, 9.82], [10.92, 9.85, 0.7], [6.05, 14.13, 10.01], [9.03, 7.0, 8.35], [11.93, 5.65, 14.72]], "Si": [[10.51, 9.05, 5.81], [6.49, 10.15, 5.52], [6.62, 3.12, 6.01], [5.04, 13.5, 14.56], [0.26, 9.48, 11.16], [7.16, 14.13, 15.39], [5.52, 5.5, 14.47], [3.68, 11.3, 12.43], [7.85, 5.88, 14.2], [0.89, 0.04, 10.07], [11.0, 13.19, 13.57], [0.92, 13.4, 3.37], [0.61, 14.79, 6.96], [0.84, 8.21, 7.61], [4.48, 14.36, 2.66], [0.27, 3.93, 0.15], [2.45, 5.92, 1.4], [9.37, 15.25, 10.72]], "Te": [[14.2, 0.12, 8.58], [8.86, 12.33, 14.67], [0.22, 14.26, 12.2], [1.44, 10.41, 13.19], [5.92, 12.41, 6.39], [1.62, 7.71, 2.98], [7.01, 11.55, 10.59], [12.63, 9.51, 4.49], [2.33, 13.9, 8.62], [14.16, 2.86, 12.3], [6.71, 13.2, 2.32], [7.76, 8.46, 14.2], [13.09, 7.83, 0.9], [3.27, 14.71, 0.48], [9.46, 14.67, 4.99], [0.38, 11.55, 1.77], [15.14, 12.84, 5.57], [8.28, 3.55, 7.84], [11.77, 0.06, 14.31], [8.39, 15.05, 8.41], [13.87, 8.05, 12.24], [0.68, 1.98, 14.05], [1.86, 7.89, 9.96], [2.09, 2.25, 10.25], [2.17, 9.81, 6.22], [1.67, 1.37, 5.84], [4.51, 10.43, 10.2], [4.96, 6.21, 1.41], [9.44, 5.05, 0.58], [1.9, 3.52, 2.05], [10.28, 9.54, 8.29], [7.56, 1.17, 0.02], [7.62, 3.88, 3.78], [4.73, 1.36, 3.38], [9.94, 6.65, 5.56], [1.14, 6.14, 14.66], [4.92, 10.98, 14.62], [12.85, 11.53, 14.04], [4.65, 3.37, 13.54], [0.02, 0.16, 2.55], [14.54, 11.07, 9.59], [4.44, 7.39, 13.15], [10.68, 2.03, 10.64], [3.86, 13.89, 12.32], [8.34, 8.85, 1.58], [13.72, 2.93, 5.17], [7.33, 0.16, 12.12], [9.98, 2.96, 13.18], [11.24, 5.73, 9.9], [6.05, 0.63, 5.73], [10.74, 13.13, 11.03], [10.46, 8.84, 13.46], [4.47, 4.15, 6.85], [13.31, 3.84, 1.06], [3.22, 13.08, 4.39], [7.78, 8.11, 10.97], [11.96, 12.42, 6.87], [5.13, 9.48, 3.51], [11.8, 12.98, 2.34], [6.17, 8.3, 7.18], [8.88, 10.54, 4.53], [12.63, 4.17, 7.6], [0.8, 5.81, 6.78], [10.85, 1.46, 2.49]]}}, "density": {"method": "The volume that VASP's r²SCAN+rVV10 gave after the learned potential's quench.", "known_error": "It was about 4% under the measured density in 32 chalcogenide glasses and films.", "g_per_cm3": 5.04}, "thermal_conductivity": {"method": "Calculated by the harmonic theory of Allen and Feldman, in r²SCAN+rVV10 without spin, by our plane-wave PAW DFT code. That relaxed the cell's atoms again at its volume, to 0.003 eV/Å, and found its force constants by perturbation theory, at 300 eV and Γ. They were interpolated to 4×4×4 wavevectors, with the long-ranged forces of the Born charges. A mode's diffusivity sums its couplings to the others by the heat flux, and we gave that sum's delta function a Gaussian's standard deviation of 0.3 meV, which is four spacings of the lower half of the modes. The modes have Bose–Einstein statistics, and the structure is frozen at every temperature. Anharmonicity, the long free paths of sound waves, any electrons' heat and a film's interfaces are left out.", "known_error": "It usually reads low, and it failed its check on changes. For about 35 chalcogenide glasses and films at room temperature, it gave a median of about 0.75 of the measured value, and 0.6 to 1.15 for eight in ten. Most bulk selenides read about 0.7, as did Ge₂Sb₂Te₅, the best-measured film, while one laboratory's films and two Te-rich glasses mostly read high. It followed the changes among bulk Ge–Ga–Se glasses, but among like tellurides it did worse than assuming none. Other temperatures are unchecked, and many such glasses soften or crystallise below 600 K.", "at_300_k_w_per_m_k": 0.122, "along_x_y_and_z_at_300_k_w_per_m_k": [0.156, 0.0911, 0.12], "by_temperature_w_per_m_k": {"100 K": 0.114, "150 K": 0.118, "200 K": 0.121, "250 K": 0.122, "300 K": 0.122, "400 K": 0.123, "500 K": 0.123, "600 K": 0.123}}, "dielectric_response": {"method": "Perturbation theory in r²SCAN+rVV10 by our DFT code, on one shifted k-point, with the ions' part from the harmonic modes at Γ. One soft mode can dominate that part in a cell.", "known_error": "These weren't checked against measurements, and defect levels in a quenched cell's gap can inflate them. In 99 chalcogenide cells the electronic constant was a median 6% above that of a method in VASP, and the static one 9%. In this cell, the program warned that the k-points may be too few for this response.", "electronic_dielectric_constant": 12.1, "static_dielectric_constant": 28.0, "mean_born_charges_e": {"Sb": 2.63, "Si": 1.92, "Te": -1.36}}, "run_times": ["r²SCAN+rVV10 relaxation, perturbation theory with a field and Allen–Feldman sums in our DFT code (102 atoms): 2,244 s on 16 vCPUs (AMD EPYC)."]}